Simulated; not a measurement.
{"what": "the Ge 2p and O 1s XPS lines at a defect", "defect": "a dangling bond on Ge, backed by two Si and one Ge", "place": "0.9 Å into the Si₀.₂₅Ge₀.₇₅ from interface 1, relaxed Si₀.₂₅Ge₀.₇₅(001) under SiO₂", "stack": "SiO₂ on relaxed Si₀.₂₅Ge₀.₇₅(001)", "series": ["XPS lines: the dangling bonds of one stack, in a stack of SiO₂ on relaxed Si₀.₂₅Ge₀.₇₅(001)", "XPS lines: the dangling bond left at site 106 in a stack of SiO₂ on relaxed Si₀.₅Ge₀.₅(001), and in stacks of the same bonding, by the channel's share of Ge"], "model": "The clean cell has 212 atoms and is 11.2 × 11.2 Å in the plane. It repeats 18 Å of Si₀.₂₅Ge₀.₇₅ and 12 Å of amorphous SiO₂, with no vacuum. In the plane the Si₀.₂₅Ge₀.₇₅ has r²SCAN's lattice constant (a = 5.611 Å). The alloy is ordered, but its atoms that bond to the film's anions are all Si, and those that bear H are Ge. Its band edges are those of a 16-atom cell of another order, which in r²SCAN lay within 0.06 eV (about 10% of the gap) of the mean of six random 64-atom ones. The film is one small, fully bonded network of about 2.2 g/cm³, which stands in for the glass. The channel's atoms with one, two and three bonds to O number 5, 2 and 1 at interface 1, and 4, 3 and 2 at interface 2. The cell has the bonds of a model of SiO₂ on relaxed Si₀.₅Ge₀.₅(001). That is one of 48 networks that were annealed by switching bonds under a model of springs, with four H atoms on chosen sorts of site. The learned potential PET-MAD relaxed the lowest, and r²SCAN chose among eight for a low energy, a clean gap, a small field in the channel and a usual density. The cell was aged until 47 anneals and pushes with PET-MAD proposed nothing that r²SCAN put 0.01 eV lower. r²SCAN then relaxed its atoms and its period. A real interface has many local structures, and this is only one. The alloy's order has two planes of pure Ge and two of half Ge in turn, which a trend with depth will follow.", "method": "XPS binding energies by ΔSCF in VASP 6.6.1, with plane waves to 420 eV and PAW potentials, in the screened hybrid HSE06, the meta-GGA r²SCAN and the GGA PBEsol, each self-consistent. A binding energy is the total energy with one core electron taken from one atom, less the ground state's, with the atoms held. The valence electrons relax about the hole. The hole is spherical and has no spin, and the other core electrons are frozen, so there are no multiplets, spin–orbit splittings, satellites or widths. The structures were relaxed beforehand in our DFT code's HSE06. The runs have the one k-point (¼, ¼, ¼). The electron leaves the cell, and the hole's periodic images are removed by this study's own solution of Komsa and Pasquarello's model, with the layers' calculated optical permittivities. That leaves a lone hole at its nearest interface, with the thick layer on each side going on for ever, and with any layer of under 8.5 Å between them as it is. No layer has free carriers. The defect has the lowest form that a search found near its site, from starts that were built by rule or proposed by learned potentials. It's named as it was built, and its bonds show what it became. Only a few of the added and near atoms have a hole. Most near ones were picked for a bond to an added atom or for the largest change of their potential in our DFT code, so they aren't typical. Each charge has the spin that a search for lower electronic states found in our DFT code, and keeps it with the hole. Of the charges that stayed at the defect, those given are up to three that HSE06 has lowest as the Fermi level crosses the gap of Si₀.₂₅Ge₀.₇₅, with the one at its top, and the neutral one of a bare O vacancy. None under −4 was tried, and those over +4 only for some impurities and added protons. The defect's own images are removed by that model too, with static permittivities, and its cell is lined up with the clean stack at the far atoms. The PAW files are Ge_d_GW, H, O and Si_GW. VASP's warning from BRMIX comes once, as a charged cell's run starts from neutral atoms' densities, and is harmless there. Where mixing didn't settle, a run went on by direct minimisation, and any error from FEXCP is that first try's.", "known_errors": "Against measurements, this study's HSE06 values (r²SCAN's at metals) were off on average by 0.32 eV (28.4%) in 55 shifts of atoms at interfaces or defects (with the right sign in 50 of the 51 of 0.3 eV or more), 0.33 eV (12.1%) in 16 shifts between layers (with the right sign in 16 of the 16 of 0.3 eV or more) and 0.42 eV (42% of a typical shift of 1 eV) in 38 lines counted from another element's or from a metal's Fermi level. Our marks are 25% with nine right signs in ten for each of the first two groups, and 0.5 eV for the third. By those, the first misses. Without GeO₂'s values, whose miss led us to change Ge's PAW file, the first group was 0.29 eV (26.6%) off, and the first misses. 49 more measured values have no calculated one. A measured peak's assignment to a bonding is itself often inferred, and some were measured on another shell, as Ga's and Ge's 3d. Of the shifts in the first two groups, Ge's 5 were 0.70 eV (39%) off, too small; O's 12 were 0.50 eV (32.1%) off. As a test of the frozen core, HSE06's shifts between gas molecules were set against all-electron ΔSCF in PySCF: Ge 2p was, on average over 4 shifts, 0.04 eV (1%) too large; O 1s was, on average over 15 shifts, 0.02 eV (1%) off. In r²SCAN, a cell of twice the area moved six shifts in three clean stacks by up to 0.04 eV (4% of a shift of 1 eV), and a 4 × 4 mesh of k-points by up to 0.01. A shift between two layers includes this model's interface dipole. Its error can only be judged from the band offsets, which have the functional's own error too. In our DFT code's HSE06 its barrier for electrons from Si₀.₂₅Ge₀.₇₅ into amorphous SiO₂, as a mean over its interfaces, is 0.81 eV (26%) under one laboratory's measurement. Over this study's defects the size checks average 0.02, 0.03 and 0.07 eV at charges 0, ±1 and ±2 (about 9, 3 and 6% of the initial-state changes), though far-reaching forms have none. At ±3 and ±4, where few have one, the correction for the defect's images averages 0.4 eV (25%). No higher charge has one, so those are the least sure. ", "notes": ["An unpaired electron splits the lines of the atoms that it lies on, and the values are of the mean.", "No value is given where it wasn't run, as r²SCAN's hole had drawn electrons into an empty level. That is so in HSE06 for Ge102 in charge 0.", "No value is given where the hole pulls an empty level under the filled ones, and draws electrons into it, which sudden photoemission need not do. That is so in r²SCAN and PBEsol for Ge102 in charge 0.", "No value is given where the far atoms' levels don't move as a lone hole would move them, so that its images can't be removed. That is so in PBEsol for O209 in charge 0."], "conventions": "A shift is positive where the binding energy is higher, and counts from a layer's mean line in the clean stack: Ge 2p from that of the Si₀.₂₅Ge₀.₇₅ and O 1s from that of the amorphous SiO₂. A mean line is that of the layer's regular inner atoms, with their mean initial state and the mean screening of up to three of them. A shift's initial-state part is that of the core's Kohn–Sham level in the ground state, and its final-state part is the rest, which comes from how the hole is screened. Each binding energy is calculated as a difference from the same line in a gas, and put on an absolute scale by the measured O 1s at 539.9 eV in H₂O (as given in Huang, J. Chem. Theory Comput., 20, 7990, 2024). A shift uses no measured value. The valence edge of Si₀.₂₅Ge₀.₇₅ is its bulk's, at the layer's middle in the clean stack, in each functional's own bands, and a crystal's includes spin–orbit coupling. Its distance from this cell's last filled level is our DFT code's, with r²SCAN's for PBEsol. A measurement from the Fermi level is higher by that level's height over the edge. An IAO charge is an atom's charge in our DFT code's intrinsic atomic orbitals, in HSE06, without the hole. Atoms keep their numbers in the clean stack. A depth counts from the plane that divides two layers, which an interface's own atoms can lie on either side of. Both interfaces are relaxed Si₀.₂₅Ge₀.₇₅(001) under SiO₂. Added atoms follow the last. A change is an atom's binding energy with the defect, less its own in the clean stack. Places in Å count from the defect's centre, with z across the layers. A size check is what a cell of twice the area, relaxed again, would add to a line's initial-state part, going by the potential at that atom in our DFT code's HSE06. The values don't include it.", "mean_lines_of_the_clean_stack": [{"line": "Ge 2p", "layer": "Si₀.₂₅Ge₀.₇₅", "inner_atoms": 56, "of_which_a_hole_counts_in_the_mean": 1, "shift_eV": "the zero", "Ge 2p binding energy from the valence edge of Si₀.₂₅Ge₀.₇₅, less that of gaseous GeH₄ from the vacuum, eV": {"HSE06": -7.66, "r²SCAN": -7.57, "PBEsol": -7.34}, "standard_deviation_of_their_initial_state_shifts_in_PBEsol_eV": 0.05, "slope_of_the_layer's_initial_state_shifts_along_z_in_PBEsol_eV_per_nm": 0.03, "part of the line that is screening by the other layers, in the continuum model, eV": 0.02}, {"line": "O 1s", "layer": "amorphous SiO₂", "inner_atoms": 32, "of_which_a_hole_counts_in_the_mean": 3, "shift_eV": "the zero", "O 1s binding energy from the valence edge of Si₀.₂₅Ge₀.₇₅, eV": {"HSE06": 532.89, "r²SCAN": 533.16, "PBEsol": 533.29}, "standard_deviation_of_their_initial_state_shifts_in_PBEsol_eV": 0.12, "slope_of_the_layer's_initial_state_shifts_along_z_in_PBEsol_eV_per_nm": 0.03, "part of the line that is screening by the other layers, in the continuum model, eV": -0.24}], "the_same_atoms_in_the_clean_stack": [{"atom": "Ge102", "place": "0.9 Å into the Si₀.₂₅Ge₀.₇₅ from interface 1", "bonds_angstrom": {"H106": 1.537, "Si105": 2.397, "Si94": 2.416, "Ge91": 2.491}, "iao_charge": -0.05, "Ge 2p shift, eV": {"HSE06": 0.24, "r²SCAN": 0.25, "PBEsol": 0.21}, "parts_of_PBEsol's_shift_eV": {"initial_state": -0.07, "final_state": 0.28}}, {"atom": "O209", "place": "1.4 Å into the amorphous SiO₂ from interface 1", "bonds_angstrom": {"Si113": 1.614, "Si105": 1.627}, "bond_angles_degrees": [137], "iao_charge": -0.92, "O 1s shift, eV": {"HSE06": -0.65, "r²SCAN": -0.66, "PBEsol": -0.66}, "parts_of_PBEsol's_shift_eV": {"initial_state": 0.05, "final_state": -0.71}}], "with_the_defect": [{"charge": "0", "net_spin_moment_mu_B": 1, "hirshfeld_spins_in_dft's_HSE06": {"Ge102": 0.6}, "Fermi levels at which our DFT code's HSE06 has it lowest of the charges that stayed at the defect, in eV over the valence edge of Si₀.₂₅Ge₀.₇₅ where that layer comes nearest, in a gap of 0.83 eV": [0.0, 0.22], "place": "0.9 Å into the Si₀.₂₅Ge₀.₇₅ from interface 1", "atoms_with_a_hole": [{"atom": "Ge102", "which": "0.0 Å from the defect's centre", "place": "0.9 Å into the Si₀.₂₅Ge₀.₇₅ from interface 1", "bonds_angstrom": {"Si94": 2.409, "Si105": 2.409, "Ge91": 2.476}, "bond_angles_degrees": [107, 109, 118], "iao_charge": -0.12, "size_check_eV": 0.01}, {"atom": "O209", "which": "3.3 Å from the defect's centre", "place": "1.4 Å into the amorphous SiO₂ from interface 1", "bonds_angstrom": {"Si113": 1.614, "Si105": 1.627}, "bond_angles_degrees": [138], "iao_charge": -0.91, "O 1s shift, eV": {"HSE06": -0.68, "r²SCAN": -0.7}, "change_eV": {"HSE06": -0.03, "r²SCAN": -0.05}, "size_check_eV": 0.0}], "near_atoms_angstrom": {"Ge102": [0.0, 0.0, 0.0], "Si94": [-1.46, -1.22, -1.48], "Si105": [-1.02, 1.28, 1.77], "Ge91": [1.35, 1.59, -1.33], "O143": [-2.18, 2.07, 0.97], "O158": [2.23, 0.98, 2.19], "O209": [0.06, 2.36, 2.33], "O150": [-1.74, 0.57, 3.05], "O212": [-1.48, -3.32, 0.84], "Si101": [-2.67, -2.68, -0.12], "Ge86": [-0.05, -2.64, -2.83], "Si113": [1.66, 2.46, 2.51], "Ge81": [2.78, 0.11, -2.74], "Ge85": [-2.89, 0.22, -2.78], "Ge88": [-0.06, 2.86, -2.91], "Si99": [2.16, 3.61, -0.2], "Si103": [-2.84, 3.16, -0.02]}, "PBEsol's initial-state changes of the near atoms' lines, with no hole, eV": {"Ge102 2p": 0.0, "Si94 2p": 0.02, "Si105 2p": -0.02, "Ge91 2p": -0.01, "O143 1s": -0.01, "O158 1s": 0.0, "O209 1s": 0.0, "O150 1s": -0.01, "O212 1s": -0.01, "Si101 2p": 0.0, "Ge86 2p": -0.01, "Si113 2p": 0.0, "Ge81 2p": 0.0, "Ge85 2p": 0.0, "Ge88 2p": 0.01, "Si99 2p": -0.01, "Si103 2p": 0.0}}, {"charge": "−1", "net_spin_moment_mu_B": 0, "Fermi levels at which our DFT code's HSE06 has it lowest of the charges that stayed at the defect, in eV over the valence edge of Si₀.₂₅Ge₀.₇₅ where that layer comes nearest, in a gap of 0.83 eV": [0.22, 0.83], "place": "0.7 Å into the Si₀.₂₅Ge₀.₇₅ from interface 1", "atoms_with_a_hole": [{"atom": "Ge102", "which": "0.0 Å from the defect's centre", "place": "0.7 Å into the Si₀.₂₅Ge₀.₇₅ from interface 1", "bonds_angstrom": {"Si105": 2.449, "Si94": 2.455, "Ge91": 2.536}, "bond_angles_degrees": [95, 97, 103], "iao_charge": -0.31, "Ge 2p shift, eV": {"HSE06": -1.18, "r²SCAN": -1.15, "PBEsol": -1.01}, "parts_of_PBEsol's_shift_eV": {"initial_state": -1.18, "final_state": 0.17}, "change_eV": {"HSE06": -1.42, "r²SCAN": -1.4, "PBEsol": -1.22}, "parts_of_PBEsol's_change_eV": {"initial_state": -1.11, "final_state": -0.11}, "size_check_eV": -0.02}, {"atom": "O209", "which": "3.4 Å from the defect's centre", "place": "1.4 Å into the amorphous SiO₂ from interface 1", "bonds_angstrom": {"Si113": 1.607, "Si105": 1.651}, "bond_angles_degrees": [135], "iao_charge": -0.92, "O 1s shift, eV": {"HSE06": -1.38, "r²SCAN": -1.36, "PBEsol": -1.3}, "parts_of_PBEsol's_shift_eV": {"initial_state": -0.52, "final_state": -0.78}, "change_eV": {"HSE06": -0.74, "r²SCAN": -0.7, "PBEsol": -0.64}, "parts_of_PBEsol's_change_eV": {"initial_state": -0.57, "final_state": -0.07}, "size_check_eV": -0.02}], "near_atoms_angstrom": {"Ge102": [0.0, 0.0, 0.0], "Si105": [-1.26, 1.5, 1.47], "Si94": [-1.69, -0.79, -1.59], "Ge91": [0.94, 1.85, -1.45], "O158": [1.95, 1.32, 2.03], "O209": [-0.26, 2.64, 2.1], "O143": [-2.42, 2.34, 0.69], "O150": [-2.05, 0.86, 2.78], "O212": [-1.81, -3.0, 0.64], "Si101": [-2.96, -2.31, -0.34], "Ge86": [-0.4, -2.27, -3.0], "Ge81": [2.43, 0.48, -2.91], "Si113": [1.33, 2.79, 2.3], "Si133": [3.44, 0.72, 2.11], "O155": [3.35, -0.86, 2.21], "Ge89": [1.09, -3.76, -1.72], "Si97": [3.04, -3.02, -0.55]}, "PBEsol's initial-state changes of the near atoms' lines, with no hole, eV": {"Ge102 2p": -1.11, "Si105 2p": -0.66, "Si94 2p": -0.51, "Ge91 2p": -0.49, "O158 1s": -0.36, "O209 1s": -0.57, "O143 1s": -0.5, "O150 1s": -0.58, "O212 1s": -0.29, "Si101 2p": -0.29, "Ge86 2p": -0.32, "Ge81 2p": -0.33, "Si113 2p": -0.39, "Si133 2p": -0.27, "O155 1s": -0.28, "Ge89 2p": -0.24, "Si97 2p": -0.23}}], "agreement_of_the_functionals_on_the_changes": {"margin": 0.1, "all methods": {"on_each_atom's_sign": {"agree": 2, "disagree": 0, "too_close_to_tell": 1}, "on_each_pair's_order": {"agree": 3, "disagree": 0}}, "r²SCAN against HSE06": {"on_each_atom's_sign": {"agree": 2, "disagree": 0, "too_close_to_tell": 1}, "on_each_pair's_order": {"agree": 3, "disagree": 0}, "mean_difference": 0.0133, "mean_absolute_difference_as_percent_of_the_mean_size": 3.7, "mean_absolute_difference_in_changes_between_atoms_as_percent_of_their_mean_size": 4.3}, "PBEsol against HSE06": {"on_each_atom's_sign": {"agree": 2, "disagree": 0}, "on_each_pair's_order": {"agree": 1, "disagree": 0}, "mean_difference": 0.15, "mean_absolute_difference_as_percent_of_the_mean_size": 13.9, "mean_absolute_difference_in_changes_between_atoms_as_percent_of_their_mean_size": 14.7}}, "median minutes for one hole on 32 CPUs, with each functional starting from the last one's orbitals": {"PBEsol": 6.9, "r²SCAN": 8.5, "HSE06": 48.7}, "run_times": ["single points of the ground state in VASP, in PBEsol, then r²SCAN, then HSE06, 3 runs (211 to 212 atoms): 4,156 to 5,283 s each on 32 vCPUs (AMD EPYC).", "single points with a core hole in VASP, in PBEsol, then r²SCAN, then HSE06, 9 runs (211 to 212 atoms): 2,926 to 8,530 s each on 32 vCPUs (AMD EPYC, Intel Xeon).", "single points with a core hole in VASP, in PBEsol, then r²SCAN (211 atoms): 1,221 s on 32 vCPUs (AMD EPYC)."]}